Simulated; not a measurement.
{"material": "RhO₂ on F-terminated diamond(111)", "family": "contacts to diamond", "design": {"semiconductor": "diamond", "face": "(111)", "contact": "RhO2", "termination": "F"}, "name": "RhO₂ on F-terminated diamond(111)", "semiconductor": "diamond", "semiconductor_face": "(111)", "contact": "RhO2", "contact_structure": "relaxed from COD 1538934", "contact_space_group": "P4_2/mnm", "spin": "none, so any magnetic order is left out", "terminating_element": "F", "segregated_element": null, "method": "Periodic cells of alternating semiconductor and contact, each with two interfaces and its own orientation of the contact, which takes the strain. The learned potential PET-MAD chose each cell's endings and arrangement. Our DFT code then relaxed all but the semiconductor's middle in r²SCAN (PAW, 480 eV). A barrier joins r²SCAN's Fermi level to the bulk's HSE06 band edges through the electrostatic potential in that middle, with spin–orbit coupling in the valence edge. It and the interface energy are means of the cell's two interfaces. The interface energy is against the bulk semiconductor and the strained contact, whose strain energy is the learned potential's, at the chemical potentials given, which are in the middle of any range that is left free, and against the pure element for any added atoms. That with no reservoir has each cell at the potentials that favour it least, of those that the two crystals allow. A relaxation has settled once its forces are under 0.12 eV/Å and the next step promises under 0.03 eV, or once they are under 0.35 eV/Å and two steps have gained under 0.03 eV.", "check_against_measurements": {"summary": "This method failed its comparison with measurements on such contacts. Against published hole barriers of 38 contacts on bare or terminated diamond, it was 0.62 eV off (root mean square), and 0.31 eV too high on average. The difference between two contacts or terminations was 0.66 eV off, which ties with the 0.67 eV of predicting none. Compounds and interface energies are unchecked. That comparison came before terminated faces were made to keep their order, and a rerun of most of those cases was no better. The calculated gap is 5.30 eV, against a measured 5.47 (as quoted by Baumann and Nemanich, Journal of Applied Physics 83, 2072, 1998). So these values are this method's, and aren't known to be a real contact's.", "properties": {}}, "notes": ["the interface energy includes the added atoms' binding, against their own gas or crystal, so it can be negative", "every interface is clean and at 0 K; the search lets the outer 3 to 4 Å of each crystal mix, which for a reactive metal can take up most or all of the contact, as that may be only 11 Å thick", "the search is short and can miss the lowest arrangement, and the barriers have no image lowering or band bending", "the k-mesh is shifted to leave out the zone's centre, so states at a band's very edge aren't sampled; a negative barrier means that the Fermi level lies in the band, and its size is rough", "VASP supplied the band edges' small steps from the k-mesh to the true extrema, and the spin–orbit shift", "each face has one terminating atom for each of its outer atoms, and the search favoured arrangements that keep that layer on it under the contact"], "electron_barrier_eV": 3.27, "hole_barrier_eV": 2.03, "hse06_band_gap_eV": 5.3, "interface_energy_J_per_m2": -4.03, "interface_energy_with_no_reservoir_J_per_m2": -4.03, "values_are": "means over the cells", "cells_without_a_result": 0, "barrier_standard_error_eV": 0.16, "barrier_standard_error_is": "from the 0.23 eV by which such a contact's cells usually scatter", "chemical_potentials_against_the_elements_eV": {"C": 0.0, "Rh": -1.43, "O": -0.71}, "cells": [{"contact_face": "(100)", "contact_strains_percent": [1.9, -2.8], "area_angstrom2": 54.9, "formula": "C220F20O48Rh24", "electron_barrier_eV": 3.19, "hole_barrier_eV": 2.11, "interface_energy_J_per_m2": -3.76, "k_mesh": [6, 2, 1], "largest_force_eV_per_angstrom": 0.147, "relaxation_settled": true, "thickest_mixed_layer_angstrom": 0.0, "contact_atoms": 72, "contact_atoms_over_3.6_angstrom_from_the_semiconductors": 72, "structure_from_the_learned_potential": {"lattice_angstrom": [[0.0, 4.361, 0.0], [-12.589, 0.0, 0.0], [2.478, -0.806, 42.242]], "species": ["Rh", "Rh", "Rh", "Rh", "O", "O", "O", "O", "O", "O", "O", "O", "Rh", "Rh", "Rh", "Rh", "O", "O", "O", "O", "F", "F", "F", "F", "F", "F", "F", "F", "F", "F", "C", "C", "C", "C", "C", "C", "C", "C", "C", "C", "C", "C", "C", "C", "C", "C", "C", "C", "C", "C", "C", "C", "C", "C", "C", "C", "C", "C", "C", "C", "C", "C", "C", "C", "C", "C", "C", "C", "C", "C", "C", "C", "C", "C", "C", "C", "C", "C", "C", "C", "C", "C", "C", "C", "C", "C", "C", "C", "C", "C", "C", "C", "C", "C", "C", "C", "C", "C", "C", "C", "C", "C", "C", "C", "C", "C", "C", "C", "C", "C", "C", "C", "C", "C", "C", "C", "C", "C", "C", "C", "C", "C", "C", "C", "C", "C", "C", "C", "C", "C", "C", "C", "C", "C", "C", "C", "C", "C", "C", "C", "C", "C", "C", "C", "C", "C", "C", "C", "C", "C", "C", "C", "C", "C", "C", "C", "C", "C", "C", "C", "C", "C", "C", "C", "C", "C", "C", "C", "C", "C", "C", "C", "C", "C", "C", "C", "C", "C", "C", "C", "C", "C", "C", "C", "C", "C", "C", "C", "C", "C", "C", "C", "C", "C", "C", "C", "C", "C", "C", "C", "C", "C", "C", "C", "C", "C", "C", "C", "C", "C", "C", "C", "C", "C", "C", "C", "C", "C", "C", "C", "C", "C", "C", "C", "C", "C", "C", "C", "C", "C", "C", "C", "C", "C", "C", "C", "C", "C", "C", "C", "C", "C", "C", "C", "C", "C", "C", "C", "C", "C", "F", "F", "F", "F", "F", "F", "F", "F", "F", "F", "O", "O", "O", "O", "Rh", "Rh", "Rh", "Rh", "O", "O", "O", "O", "O", "O", "O", "O", "Rh", "Rh", "Rh", "Rh", "O", "O", "O", "O", "O", "O", "O", "O", "Rh", "Rh", "Rh", "Rh", "O", "O", "O", "O", "O", "O", "O", "O", "Rh", "Rh", "Rh", "Rh", "O", "O", "O", "O", "O", "O", "O", "O"], "cartesian_positions_angstrom": [[-10.986, 3.647, -17.682], [-1.544, 3.647, -17.682], [-7.839, 3.647, -17.68], [-4.692, 3.647, -17.68], [-9.414, 0.275, -16.96], [-6.266, 0.274, -16.959], [0.029, 0.274, -16.96], [-3.118, 0.273, -16.958], [-1.548, 2.46, -16.151], [-10.991, 2.462, -16.151], [-4.695, 2.461, -16.15], [-7.843, 2.463, -16.149], [-9.419, 1.42, -15.448], [0.024, 1.419, -15.449], [-6.271, 1.419, -15.447], [-3.122, 1.419, -15.447], [-1.543, 0.692, -14.58], [-10.987, 0.691, -14.58], [-4.691, 0.69, -14.583], [-7.841, 0.69, -14.582], [-11.323, 2.189, -11.883], [-10.064, 0.002, -11.878], [-1.261, 2.178, -11.881], [-8.805, 2.186, -11.88], [-12.596, -0.003, -11.88], [-6.291, 2.188, -11.88], [-7.553, 0.004, -11.874], [-3.769, 2.194, -11.882], [-2.522, -0.006, -11.876], [-5.036, 4.368, -11.873], [-10.071, 0.001, -10.518], [-11.33, 2.183, -10.52], [-8.812, 2.182, -10.517], [-12.591, 0.002, -10.519], [-1.262, 2.182, -10.518], [-7.554, 4.361, -10.515], [-6.295, 2.18, -10.519], [-2.52, 0.002, -10.516], [-3.776, 2.182, -10.519], [-5.038, 0.0, -10.514], [-10.07, 2.908, -10.014], [-12.59, 2.909, -10.014], [-1.261, 0.728, -10.012], [-11.331, 0.728, -10.012], [-2.519, 2.909, -10.011], [-8.812, 0.728, -10.01], [-7.552, 2.908, -10.012], [-5.038, 2.906, -10.013], [-6.296, 0.727, -10.01], [-3.78, 0.729, -10.012], [-10.069, 2.909, -8.472], [-12.587, 2.907, -8.47], [-1.255, 0.726, -8.47], [-8.81, 0.73, -8.468], [-11.327, 0.728, -8.471], [-2.518, 2.906, -8.467], [-7.552, 2.908, -8.468], [-5.035, 2.909, -8.471], [-6.294, 0.729, -8.469], [-3.776, 0.727, -8.47], [-11.328, 3.636, -7.956], [-12.585, 1.454, -7.952], [-2.515, 1.451, -7.954], [-10.069, 1.456, -7.955], [-8.811, 3.636, -7.954], [-1.257, 3.633, -7.952], [-7.551, 1.455, -7.953], [-3.776, 3.635, -7.954], [-5.034, 1.455, -7.954], [-6.293, 3.637, -7.955], [-11.325, 3.635, -6.417], [-2.514, 1.454, -6.414], [0.003, 1.453, -6.412], [-8.812, 3.635, -6.415], [-10.07, 1.455, -6.415], [-1.256, 3.635, -6.412], [-3.774, 3.634, -6.415], [-7.55, 1.454, -6.415], [-6.292, 3.636, -6.415], [-5.032, 1.454, -6.416], [-11.326, 2.182, -5.902], [-10.068, 4.363, -5.902], [-3.773, 2.181, -5.904], [-2.516, -0.0, -5.902], [0.005, -0.002, -5.902], [-5.032, 4.362, -5.904], [-1.256, 2.182, -5.9], [-7.553, 4.36, -5.903], [-8.81, 2.182, -5.904], [-6.29, 2.182, -5.903], [0.004, -0.001, -4.363], [-11.328, 2.182, -4.364], [-3.775, 2.18, -4.364], [-2.516, -0.001, -4.364], [-10.071, 0.001, -4.364], [-5.033, 4.361, -4.365], [-1.256, 2.18, -4.362], [-8.813, 2.183, -4.364], [-7.553, 4.363, -4.364], [-6.293, 2.183, -4.364], [-3.774, 0.726, -3.851], [-5.033, 2.908, -3.85], [-1.256, 0.725, -3.851], [-2.515, 2.907, -3.851], [-11.328, 0.73, -3.85], [0.002, 2.906, -3.85], [-8.812, 0.729, -3.852], [-10.071, 2.91, -3.849], [-6.292, 0.728, -3.852], [-7.552, 2.909, -3.851], [-3.777, 0.727, -2.313], [-5.036, 2.907, -2.313], [-1.259, 0.727, -2.313], [-2.518, 2.907, -2.313], [-11.33, 0.727, -2.313], [0.0, 2.907, -2.313], [-8.812, 0.727, -2.313], [-10.071, 2.907, -2.313], [-6.294, 0.727, -2.313], [-7.553, 2.907, -2.313], [-2.518, 1.454, -1.799], [-3.777, 3.634, -1.799], [0.0, 1.454, -1.799], [-1.259, 3.634, -1.799], [-10.071, 1.454, -1.799], [-11.33, 3.634, -1.799], [-7.553, 1.454, -1.799], [-8.812, 3.634, -1.799], [-5.036, 1.454, -1.799], [-6.294, 3.634, -1.799], [-2.518, 1.454, -0.257], [-3.777, 3.634, -0.257], [0.0, 1.454, -0.257], [-1.259, 3.634, -0.257], [-10.071, 1.454, -0.257], [-11.33, 3.634, -0.257], [-7.553, 1.454, -0.257], [-8.812, 3.634, -0.257], [-5.036, 1.454, -0.257], [-6.294, 3.634, -0.257], [-1.259, 2.18, 0.257], [-2.518, 4.361, 0.257], [-11.33, 2.18, 0.257], [0.0, 4.361, 0.257], [-8.812, 2.18, 0.257], [-10.071, 4.361, 0.257], [-6.294, 2.18, 0.257], [-7.553, 4.361, 0.257], [-3.777, 2.18, 0.257], [-5.036, 4.361, 0.257], [-1.259, 2.18, 1.799], [-2.518, 4.361, 1.799], [-11.33, 2.18, 1.799], [0.0, 4.361, 1.799], [-8.812, 2.18, 1.799], [-10.071, 4.361, 1.799], [-6.294, 2.18, 1.799], [-7.553, 4.361, 1.799], [-3.777, 2.18, 1.799], [-5.036, 4.361, 1.799], [0.0, 2.907, 2.313], [-1.259, 0.727, 2.313], [-10.071, 2.907, 2.313], [-11.33, 0.727, 2.313], [-7.553, 2.907, 2.313], [-8.812, 0.727, 2.313], [-5.036, 2.907, 2.313], [-6.294, 0.727, 2.313], [-2.518, 2.907, 2.313], [-3.777, 0.727, 2.313], [-0.001, 2.906, 3.85], [-1.259, 0.726, 3.851], [-10.074, 2.908, 3.851], [-11.331, 0.725, 3.85], [-7.554, 2.906, 3.851], [-8.814, 0.727, 3.852], [-5.035, 2.906, 3.851], [-6.294, 0.723, 3.85], [-2.517, 2.908, 3.851], [-3.778, 0.727, 3.851], [-3.777, 3.634, 4.363], [-8.813, 3.633, 4.363], [-7.552, 1.452, 4.362], [-11.332, 3.633, 4.363], [-5.037, 1.452, 4.363], [-2.517, 1.454, 4.362], [-1.257, 3.634, 4.364], [-6.295, 3.631, 4.364], [-10.074, 1.453, 4.363], [-12.589, 1.453, 4.361], [-3.778, 3.632, 5.902], [-5.037, 1.453, 5.902], [-8.812, 3.632, 5.904], [-11.332, 3.634, 5.902], [-2.518, 1.45, 5.902], [-1.26, 3.633, 5.902], [-7.554, 1.452, 5.9], [-10.072, 1.452, 5.903], [-6.296, 3.631, 5.902], [-0.002, 1.454, 5.898], [-2.519, -0.004, 6.413], [-10.072, -0.002, 6.415], [-6.296, 2.178, 6.413], [-5.038, -0.002, 6.414], [-0.002, 4.363, 6.414], [-8.812, 2.178, 6.416], [-3.777, 2.178, 6.417], [-7.552, -0.0, 6.415], [-11.332, 2.18, 6.414], [-1.26, 2.18, 6.414], [-10.071, 4.358, 7.955], [-6.295, 2.18, 7.952], [-2.522, -0.002, 7.952], [-5.04, -0.001, 7.953], [-8.814, 2.178, 7.955], [-7.554, 4.362, 7.954], [-0.003, 0.0, 7.954], [-11.332, 2.182, 7.955], [-1.261, 2.181, 7.954], [-3.774, 2.18, 7.956], [-11.33, 0.726, 8.466], [-8.813, 0.725, 8.469], [-6.296, 0.727, 8.469], [-2.518, 2.907, 8.471], [-1.264, 0.726, 8.467], [-10.071, 2.906, 8.471], [-0.002, 2.908, 8.471], [-3.78, 0.725, 8.467], [-5.035, 2.906, 8.465], [-7.555, 2.907, 8.466], [-11.329, 0.724, 10.01], [-1.26, 0.726, 10.009], [-6.295, 0.727, 10.011], [-8.812, 0.73, 10.011], [-3.777, 0.729, 10.011], [-2.521, 2.909, 10.011], [-12.594, 2.906, 10.014], [-7.556, 2.908, 10.011], [-5.037, 2.91, 10.008], [-10.074, 2.91, 10.014], [0.0, 1.451, 10.515], [-5.037, 1.456, 10.513], [-2.516, 1.455, 10.516], [-11.335, 3.632, 10.522], [-1.263, 3.636, 10.519], [-3.779, 3.636, 10.516], [-6.296, 3.634, 10.515], [-10.072, 1.455, 10.517], [-7.553, 1.455, 10.517], [-8.812, 3.637, 10.517], [-5.04, 1.447, 11.873], [-0.001, 1.47, 11.876], [-2.519, 1.448, 11.877], [-3.786, 3.619, 11.879], [-6.294, 3.633, 11.875], [-11.328, 3.636, 11.887], [-10.083, 1.444, 11.876], [-1.26, 3.649, 11.882], [-7.562, 1.464, 11.875], [-8.812, 3.624, 11.88], [-0.637, 2.057, 14.588], [-3.782, 2.06, 14.584], [-6.929, 2.057, 14.588], [-10.078, 2.055, 14.59], [-8.508, 2.786, 15.453], [-5.36, 2.788, 15.453], [-11.655, 2.787, 15.454], [-2.214, 2.789, 15.453], [-0.638, 3.836, 16.151], [-10.08, 3.834, 16.151], [-3.787, 3.836, 16.152], [-6.934, 3.834, 16.152], [-8.505, 1.648, 16.97], [-5.358, 1.648, 16.97], [-2.212, 1.65, 16.971], [-11.653, 1.649, 16.972], [-0.637, 0.656, 17.688], [-10.079, 0.656, 17.688], [-6.931, 0.656, 17.689], [-3.784, 0.656, 17.689], [-2.21, 4.063, 18.47], [-5.358, 4.063, 18.47], [-8.506, 4.063, 18.47], [-11.653, 4.064, 18.47], [-0.638, 1.885, 19.221], [-3.786, 1.884, 19.223], [-6.933, 1.884, 19.223], [-10.08, 1.885, 19.221], [-2.212, 2.836, 19.985], [-5.359, 2.836, 19.985], [-8.507, 2.836, 19.986], [-11.654, 2.836, 19.986], [-0.639, 3.782, 20.758], [-3.786, 3.781, 20.757], [-6.933, 3.781, 20.757], [-10.081, 3.782, 20.758], [-2.213, 1.601, 21.49], [-5.36, 1.601, 21.49], [-8.507, 1.601, 21.491], [-11.654, 1.6, 21.49], [-0.639, 0.656, 22.265], [-3.786, 0.656, 22.264], [-6.933, 0.656, 22.264], [-10.08, 0.656, 22.264], [-2.214, 4.065, 23.025], [-5.36, 4.066, 23.026], [-8.507, 4.065, 23.024], [-11.655, 4.064, 23.022], [-0.641, 1.886, 23.778], [-3.788, 1.886, 23.777], [-6.934, 1.886, 23.776], [-10.081, 1.886, 23.777]]}, "structure_relaxed_in_r2scan": {"lattice_angstrom": [[0.0, 4.361, 0.0], [-12.589, 0.0, 0.0], [2.483, -0.824, 42.265]], "species": ["Rh", "Rh", "Rh", "Rh", "O", "O", "O", "O", "O", "O", "O", "O", "Rh", "Rh", "Rh", "Rh", "O", "O", "O", "O", "F", "F", "F", "F", "F", "F", "F", "F", "F", "F", "C", "C", "C", "C", "C", "C", "C", "C", "C", "C", "C", "C", "C", "C", "C", "C", "C", "C", "C", "C", "C", "C", "C", "C", "C", "C", "C", "C", "C", "C", "C", "C", "C", "C", "C", "C", "C", "C", "C", "C", "C", "C", "C", "C", "C", "C", "C", "C", "C", "C", "C", "C", "C", "C", "C", "C", "C", "C", "C", "C", "C", "C", "C", "C", "C", "C", "C", "C", "C", "C", "C", "C", "C", "C", "C", "C", "C", "C", "C", "C", "C", "C", "C", "C", "C", "C", "C", "C", "C", "C", "C", "C", "C", "C", "C", "C", "C", "C", "C", "C", "C", "C", "C", "C", "C", "C", "C", "C", "C", "C", "C", "C", "C", "C", "C", "C", "C", "C", "C", "C", "C", "C", "C", "C", "C", "C", "C", "C", "C", "C", "C", "C", "C", "C", "C", "C", "C", "C", "C", "C", "C", "C", "C", "C", "C", "C", "C", "C", "C", "C", "C", "C", "C", "C", "C", "C", "C", "C", "C", "C", "C", "C", "C", "C", "C", "C", "C", "C", "C", "C", "C", "C", "C", "C", "C", "C", "C", "C", "C", "C", "C", "C", "C", "C", "C", "C", "C", "C", "C", "C", "C", "C", "C", "C", "C", "C", "C", "C", "C", "C", "C", "C", "C", "C", "C", "C", "C", "C", "C", "C", "C", "C", "C", "C", "C", "C", "C", "C", "C", "C", "F", "F", "F", "F", "F", "F", "F", "F", "F", "F", "O", "O", "O", "O", "Rh", "Rh", "Rh", "Rh", "O", "O", "O", "O", "O", "O", "O", "O", "Rh", "Rh", "Rh", "Rh", "O", "O", "O", "O", "O", "O", "O", "O", "Rh", "Rh", "Rh", "Rh", "O", "O", "O", "O", "O", "O", "O", "O", "Rh", "Rh", "Rh", "Rh", "O", "O", "O", "O", "O", "O", "O", "O"], "cartesian_positions_angstrom": [[-10.99, 3.663, -17.728], [-1.547, 3.663, -17.728], [-7.842, 3.664, -17.729], [-4.694, 3.664, -17.728], [-9.416, 0.261, -16.979], [-6.268, 0.262, -16.98], [0.025, 0.262, -16.978], [-3.12, 0.262, -16.977], [-1.548, 2.44, -16.228], [-10.99, 2.44, -16.228], [-4.693, 2.44, -16.228], [-7.842, 2.44, -16.228], [-9.416, 1.451, -15.49], [0.026, 1.451, -15.488], [-6.268, 1.451, -15.49], [-3.12, 1.451, -15.488], [-1.547, 0.714, -14.61], [-10.99, 0.714, -14.611], [-4.694, 0.714, -14.614], [-7.842, 0.715, -14.615], [-11.325, 2.182, -11.888], [-10.067, -0.005, -11.887], [-1.259, 2.184, -11.888], [-8.803, 2.184, -11.89], [-12.59, 0.004, -11.891], [-6.294, 2.18, -11.89], [-7.551, 0.003, -11.887], [-3.781, 2.181, -11.889], [-2.518, 0.003, -11.888], [-5.033, 4.364, -11.888], [-10.069, -0.002, -10.527], [-11.329, 2.181, -10.526], [-8.811, 2.181, -10.528], [-12.588, 0.0, -10.531], [-1.26, 2.182, -10.526], [-7.551, 4.361, -10.528], [-6.293, 2.181, -10.529], [-2.518, 0.002, -10.529], [-3.777, 2.183, -10.527], [-5.034, 0.0, -10.529], [-10.07, 2.906, -10.023], [-12.588, 2.908, -10.024], [-1.258, 0.728, -10.025], [-11.328, 0.726, -10.025], [-2.518, 2.909, -10.024], [-8.81, 0.727, -10.025], [-7.552, 2.907, -10.024], [-5.036, 2.908, -10.023], [-6.292, 0.728, -10.024], [-3.777, 0.729, -10.024], [-10.07, 2.907, -8.478], [-12.588, 2.908, -8.478], [-1.259, 0.728, -8.478], [-8.812, 0.725, -8.478], [-11.332, 0.726, -8.479], [-2.519, 2.909, -8.479], [-7.553, 2.908, -8.478], [-5.036, 2.911, -8.477], [-6.294, 0.728, -8.478], [-3.777, 0.729, -8.477], [-11.329, 3.634, -7.963], [-12.589, 1.455, -7.964], [-2.517, 1.456, -7.964], [-10.072, 1.453, -7.966], [-8.812, 3.633, -7.962], [-1.259, 3.635, -7.964], [-7.554, 1.454, -7.964], [-3.777, 3.636, -7.964], [-5.036, 1.457, -7.962], [-6.295, 3.636, -7.962], [-11.331, 3.635, -6.421], [-2.52, 1.454, -6.422], [-0.001, 1.454, -6.423], [-8.814, 3.636, -6.421], [-10.071, 1.455, -6.423], [-1.261, 3.636, -6.422], [-3.778, 3.636, -6.422], [-7.556, 1.457, -6.422], [-6.296, 3.637, -6.421], [-5.037, 1.455, -6.421], [-11.331, 2.181, -5.908], [-10.072, 4.362, -5.908], [-3.778, 2.183, -5.908], [-2.52, 0.001, -5.907], [-0.002, 0.0, -5.91], [-5.036, 4.362, -5.908], [-1.26, 2.181, -5.91], [-7.555, 4.363, -5.908], [-8.814, 2.183, -5.907], [-6.296, 2.184, -5.908], [-0.0, 0.002, -4.369], [-11.33, 2.18, -4.367], [-3.78, 2.181, -4.367], [-2.521, 0.003, -4.366], [-10.073, 0.0, -4.367], [-5.035, 4.362, -4.368], [-1.26, 2.182, -4.367], [-8.814, 2.18, -4.366], [-7.553, 4.362, -4.366], [-6.294, 2.18, -4.367], [-3.779, 0.728, -3.852], [-5.037, 2.909, -3.852], [-1.26, 0.727, -3.854], [-2.521, 2.909, -3.854], [-11.331, 0.726, -3.852], [0.001, 2.909, -3.854], [-8.813, 0.727, -3.853], [-10.072, 2.908, -3.853], [-6.294, 0.727, -3.853], [-7.553, 2.907, -3.854], [-3.777, 0.727, -2.313], [-5.036, 2.907, -2.313], [-1.259, 0.727, -2.313], [-2.518, 2.907, -2.313], [-11.33, 0.727, -2.313], [0.0, 2.907, -2.313], [-8.812, 0.727, -2.313], [-10.071, 2.907, -2.313], [-6.294, 0.727, -2.313], [-7.553, 2.907, -2.313], [-2.518, 1.454, -1.799], [-3.777, 3.634, -1.799], [0.0, 1.454, -1.799], [-1.259, 3.634, -1.799], [-10.071, 1.454, -1.799], [-11.33, 3.634, -1.799], [-7.553, 1.454, -1.799], [-8.812, 3.634, -1.799], [-5.036, 1.454, -1.799], [-6.294, 3.634, -1.799], [-2.518, 1.454, -0.257], [-3.777, 3.634, -0.257], [0.0, 1.454, -0.257], [-1.259, 3.634, -0.257], [-10.071, 1.454, -0.257], [-11.33, 3.634, -0.257], [-7.553, 1.454, -0.257], [-8.812, 3.634, -0.257], [-5.036, 1.454, -0.257], [-6.294, 3.634, -0.257], [-1.259, 2.18, 0.257], [-2.518, 4.361, 0.257], [-11.33, 2.18, 0.257], [0.0, 4.361, 0.257], [-8.812, 2.18, 0.257], [-10.071, 4.361, 0.257], [-6.294, 2.18, 0.257], [-7.553, 4.361, 0.257], [-3.777, 2.18, 0.257], [-5.036, 4.361, 0.257], [-1.259, 2.18, 1.799], [-2.518, 4.361, 1.799], [-11.33, 2.18, 1.799], [0.0, 4.361, 1.799], [-8.812, 2.18, 1.799], [-10.071, 4.361, 1.799], [-6.294, 2.18, 1.799], [-7.553, 4.361, 1.799], [-3.777, 2.18, 1.799], [-5.036, 4.361, 1.799], [0.0, 2.907, 2.313], [-1.259, 0.727, 2.313], [-10.071, 2.907, 2.313], [-11.33, 0.727, 2.313], [-7.553, 2.907, 2.313], [-8.812, 0.727, 2.313], [-5.036, 2.907, 2.313], [-6.294, 0.727, 2.313], [-2.518, 2.907, 2.313], [-3.777, 0.727, 2.313], [-0.0, 2.907, 3.852], [-1.258, 0.726, 3.854], [-10.074, 2.908, 3.853], [-11.331, 0.727, 3.852], [-7.553, 2.906, 3.853], [-8.812, 0.728, 3.854], [-5.036, 2.907, 3.853], [-6.296, 0.728, 3.853], [-2.516, 2.909, 3.854], [-3.778, 0.728, 3.854], [-3.777, 3.634, 4.367], [-8.813, 3.633, 4.365], [-7.553, 1.454, 4.371], [-11.332, 3.635, 4.366], [-5.037, 1.454, 4.369], [-2.517, 1.454, 4.367], [-1.256, 3.634, 4.368], [-6.295, 3.634, 4.365], [-10.073, 1.454, 4.366], [-12.588, 1.454, 4.365], [-3.779, 3.637, 5.91], [-5.037, 1.456, 5.909], [-8.811, 3.633, 5.907], [-11.332, 3.633, 5.906], [-2.518, 1.455, 5.91], [-1.258, 3.636, 5.907], [-7.552, 1.453, 5.912], [-10.071, 1.454, 5.908], [-6.295, 3.635, 5.906], [-0.0, 1.452, 5.905], [-2.517, 0.0, 6.422], [-10.072, -0.002, 6.421], [-6.295, 2.183, 6.425], [-5.039, 0.002, 6.425], [-0.001, 4.361, 6.423], [-8.812, 2.18, 6.424], [-3.778, 2.182, 6.425], [-7.553, -0.001, 6.422], [-11.332, 2.179, 6.423], [-1.257, 2.182, 6.42], [-10.073, 4.359, 7.964], [-6.293, 2.182, 7.967], [-2.52, -0.002, 7.964], [-5.037, -0.0, 7.966], [-8.812, 2.18, 7.966], [-7.553, 4.361, 7.963], [0.001, -0.001, 7.964], [-11.33, 2.178, 7.964], [-1.257, 2.179, 7.963], [-3.777, 2.18, 7.966], [-11.33, 0.726, 8.478], [-8.813, 0.725, 8.476], [-6.295, 0.727, 8.479], [-2.517, 2.905, 8.477], [-1.259, 0.724, 8.476], [-10.072, 2.906, 8.476], [0.001, 2.907, 8.477], [-3.778, 0.726, 8.477], [-5.034, 2.908, 8.481], [-7.554, 2.908, 8.478], [-11.33, 0.725, 10.023], [-1.258, 0.725, 10.022], [-6.293, 0.726, 10.026], [-8.815, 0.726, 10.022], [-3.774, 0.724, 10.022], [-2.517, 2.905, 10.024], [-12.589, 2.906, 10.024], [-7.556, 2.908, 10.024], [-5.035, 2.905, 10.027], [-10.073, 2.904, 10.022], [0.0, 1.452, 10.528], [-5.032, 1.451, 10.53], [-2.517, 1.451, 10.528], [-11.33, 3.632, 10.529], [-1.26, 3.633, 10.53], [-3.775, 3.633, 10.528], [-6.295, 3.632, 10.529], [-10.072, 1.451, 10.527], [-7.555, 1.452, 10.524], [-8.816, 3.633, 10.527], [-5.031, 1.45, 11.888], [-0.002, 1.447, 11.887], [-2.519, 1.455, 11.889], [-3.771, 3.635, 11.889], [-6.298, 3.629, 11.891], [-11.328, 3.63, 11.89], [-10.073, 1.449, 11.884], [-1.253, 3.631, 11.893], [-7.556, 1.452, 11.883], [-8.822, 3.637, 11.889], [-0.64, 2.072, 14.59], [-3.786, 2.072, 14.586], [-6.932, 2.071, 14.589], [-10.08, 2.072, 14.593], [-8.506, 2.81, 15.466], [-5.359, 2.81, 15.464], [-11.654, 2.81, 15.468], [-2.213, 2.81, 15.465], [-0.639, 3.799, 16.205], [-10.08, 3.799, 16.205], [-3.786, 3.799, 16.204], [-6.932, 3.799, 16.204], [-8.505, 1.622, 16.957], [-5.359, 1.623, 16.955], [-2.213, 1.622, 16.956], [-11.654, 1.622, 16.958], [-0.639, 0.661, 17.705], [-10.079, 0.661, 17.706], [-6.932, 0.661, 17.705], [-3.786, 0.66, 17.705], [-2.212, 4.123, 18.524], [-5.359, 4.122, 18.526], [-8.505, 4.123, 18.525], [-11.653, 4.124, 18.524], [-0.639, 1.947, 19.181], [-3.787, 1.946, 19.18], [-6.933, 1.946, 19.18], [-10.08, 1.947, 19.181], [-2.213, 2.84, 19.987], [-5.36, 2.84, 19.988], [-8.506, 2.84, 19.988], [-11.654, 2.841, 19.987], [-0.64, 3.727, 20.804], [-3.786, 3.729, 20.804], [-6.933, 3.729, 20.805], [-10.08, 3.728, 20.804], [-2.211, 1.546, 21.436], [-5.359, 1.545, 21.436], [-8.506, 1.546, 21.436], [-11.654, 1.546, 21.436], [-0.638, 0.658, 22.255], [-3.785, 0.66, 22.255], [-6.933, 0.66, 22.256], [-10.08, 0.659, 22.254], [-2.212, 4.124, 23.06], [-5.358, 4.125, 23.06], [-8.507, 4.124, 23.06], [-11.653, 4.124, 23.06], [-0.638, 1.942, 23.716], [-3.785, 1.944, 23.716], [-6.933, 1.944, 23.717], [-10.08, 1.942, 23.716]]}}, {"contact_face": "(110)", "contact_strains_percent": [-1.0, -5.6], "area_angstrom2": 54.9, "formula": "C220F20O48Rh24", "electron_barrier_eV": 3.35, "hole_barrier_eV": 1.94, "interface_energy_J_per_m2": -4.31, "k_mesh": [4, 4, 1], "largest_force_eV_per_angstrom": 0.172, "relaxation_settled": true, "thickest_mixed_layer_angstrom": 0.0, "contact_atoms": 72, "contact_atoms_over_3.6_angstrom_from_the_semiconductors": 72, "structure_from_the_learned_potential": {"lattice_angstrom": [[-1.259, 6.541, 0.0], [-7.553, -4.361, 0.0], [2.462, 2.298, 40.57]], "species": ["O", "O", "O", "O", "O", "O", "O", "O", "O", "Rh", "Rh", "Rh", "Rh", "Rh", "Rh", "O", "O", "O", "O", "O", "O", "F", "F", "F", "F", "F", "F", "F", "F", "F", "F", "C", "C", "C", "C", "C", "C", "C", "C", "C", "C", "C", "C", "C", "C", "C", "C", "C", "C", "C", "C", "C", "C", "C", "C", "C", "C", "C", "C", "C", "C", "C", "C", "C", "C", "C", "C", "C", "C", "C", "C", "C", "C", "C", "C", "C", "C", "C", "C", "C", "C", "C", "C", "C", "C", "C", "C", "C", "C", "C", "C", "C", "C", "C", "C", "C", "C", "C", "C", "C", "C", "C", "C", "C", "C", "C", "C", "C", "C", "C", "C", "C", "C", "C", "C", "C", "C", "C", "C", "C", "C", "C", "C", "C", "C", "C", "C", "C", "C", "C", "C", "C", "C", "C", "C", "C", "C", "C", "C", "C", "C", "C", "C", "C", "C", "C", "C", "C", "C", "C", "C", "C", "C", "C", "C", "C", "C", "C", "C", "C", "C", "C", "C", "C", "C", "C", "C", "C", "C", "C", "C", "C", "C", "C", "C", "C", "C", "C", "C", "C", "C", "C", "C", "C", "C", "C", "C", "C", "C", "C", "C", "C", "C", "C", "C", "C", "C", "C", "C", "C", "C", "C", "C", "C", "C", "C", "C", "C", "C", "C", "C", "C", "C", "C", "C", "C", "C", "C", "C", "C", "C", "C", "C", "C", "C", "C", "C", "C", "C", "C", "C", "C", "C", "C", "C", "C", "C", "C", "C", "C", "C", "C", "C", "C", "C", "C", "C", "C", "C", "C", "C", "F", "F", "F", "F", "F", "F", "F", "F", "F", "F", "O", "O", "O", "O", "O", "O", "Rh", "Rh", "Rh", "Rh", "Rh", "Rh", "O", "O", "O", "O", "O", "O", "O", "O", "O", "O", "O", "O", "Rh", "Rh", "Rh", "Rh", "Rh", "Rh", "O", "O", "O", "O", "O", "O", "O", "O", "O", "O", "O", "O", "Rh", "Rh", "Rh", "Rh", "Rh", "Rh", "O", "O", "O"], "cartesian_positions_angstrom": [[-3.485, -1.161, -17.49], [-1.808, 4.654, -17.49], [-6.424, -0.438, -17.478], [-2.781, 1.154, -16.798], [-5.721, 1.882, -16.798], [0.155, 0.43, -16.796], [-3.683, 3.453, -15.872], [-5.363, -2.359, -15.864], [-0.747, 2.729, -15.857], [-1.922, 4.22, -15.622], [-3.6, -1.598, -15.621], [-6.539, -0.871, -15.603], [-1.28, 0.944, -15.515], [-4.216, 1.668, -15.518], [-7.153, 2.398, -15.515], [-1.839, -0.855, -15.152], [-7.716, 0.6, -15.138], [-4.775, -0.13, -15.14], [0.265, 0.877, -14.364], [-5.606, 2.328, -14.367], [-2.676, 1.594, -14.362], [-6.285, -2.163, -11.887], [-5.04, 4.364, -11.892], [-7.542, 0.001, -11.89], [-5.028, 0.004, -11.884], [-1.249, 2.186, -11.88], [-2.501, 4.354, -11.884], [-3.777, 2.176, -11.879], [-8.816, 2.178, -11.879], [-2.506, -0.004, -11.881], [-6.289, 2.187, -11.877], [-6.29, -2.182, -10.524], [-5.034, 4.363, -10.527], [-5.032, 0.003, -10.526], [-7.546, 0.0, -10.527], [-1.255, 2.181, -10.521], [-7.551, -4.36, -10.521], [-3.774, 2.181, -10.522], [-6.289, 2.18, -10.521], [-2.511, 4.362, -10.522], [-2.515, 0.0, -10.52], [-5.033, -1.45, -10.02], [-7.549, -1.452, -10.018], [-1.251, 5.088, -10.018], [-5.032, 2.909, -10.016], [-3.774, 5.086, -10.019], [-6.29, 0.728, -10.014], [-2.514, 2.908, -10.016], [-3.776, 0.728, -10.016], [-7.549, 2.903, -10.015], [-1.255, 0.728, -10.016], [-5.035, -1.454, -8.477], [-5.035, 2.91, -8.478], [-1.255, 5.086, -8.476], [-3.776, 5.091, -8.475], [-7.549, -1.455, -8.476], [-6.294, 0.725, -8.474], [-3.774, 0.729, -8.476], [-6.294, -3.635, -8.475], [-2.517, 2.911, -8.476], [-1.257, 0.726, -8.478], [-2.514, 5.814, -7.96], [-5.035, 1.455, -7.96], [-3.778, -0.725, -7.959], [-6.295, 3.634, -7.96], [-3.778, 3.636, -7.961], [-2.514, 1.456, -7.96], [-7.551, 1.454, -7.958], [-6.292, -0.728, -7.956], [-1.255, 3.632, -7.961], [-7.552, -2.908, -7.959], [-5.038, 1.455, -6.419], [-2.518, 5.814, -6.419], [-5.04, -2.909, -6.42], [-3.781, -0.724, -6.418], [-2.517, 1.456, -6.419], [-7.553, 1.456, -6.418], [-3.781, 3.637, -6.421], [-6.298, -0.724, -6.416], [-7.553, -2.908, -6.419], [-1.257, 3.636, -6.42], [-7.554, -4.361, -5.904], [-3.777, 2.183, -5.908], [-6.295, 2.181, -5.901], [-3.781, -2.179, -5.908], [-5.039, 0.002, -5.905], [-6.296, -2.178, -5.905], [-2.52, 0.001, -5.907], [-2.519, 4.358, -5.908], [-7.555, 0.004, -5.904], [-1.257, 2.182, -5.905], [0.001, 0.001, -4.364], [-1.256, 2.18, -4.365], [-6.296, 2.183, -4.362], [-2.52, 4.361, -4.367], [-3.778, 2.182, -4.367], [-6.294, -2.178, -4.366], [-5.041, 0.003, -4.365], [-2.522, -0.001, -4.365], [-7.554, 0.003, -4.365], [-3.781, -2.18, -4.366], [-5.036, -1.45, -3.852], [-6.297, 0.73, -3.851], [-2.521, -1.455, -3.853], [-3.78, 0.728, -3.853], [-5.036, 2.908, -3.853], [-1.26, 0.725, -3.854], [-2.516, 2.906, -3.854], [-6.295, -3.631, -3.851], [-7.552, -1.45, -3.852], [-1.262, 5.088, -3.852], [-5.036, -1.454, -2.313], [-6.294, 0.727, -2.313], [-2.518, -1.454, -2.313], [-3.777, 0.727, -2.313], [-5.036, 2.907, -2.313], [-1.259, 0.727, -2.313], [-2.518, 2.907, -2.313], [-6.294, -3.634, -2.313], [-7.553, -1.454, -2.313], [-1.259, 5.088, -2.313], [-3.777, -0.727, -1.799], [-5.036, 1.454, -1.799], [-1.259, -0.727, -1.799], [-2.518, 1.454, -1.799], [-3.777, 3.634, -1.799], [-7.553, -2.907, -1.799], [-1.259, 3.634, -1.799], [-5.036, -2.907, -1.799], [-6.294, -0.727, -1.799], [-7.553, 1.454, -1.799], [-3.777, -0.727, -0.257], [-5.036, 1.454, -0.257], [-1.259, -0.727, -0.257], [-2.518, 1.454, -0.257], [-3.777, 3.634, -0.257], [-7.553, -2.907, -0.257], [-1.259, 3.634, -0.257], [-5.036, -2.907, -0.257], [-6.294, -0.727, -0.257], [-7.553, 1.454, -0.257], [-2.518, 0.0, 0.257], [-3.777, 2.18, 0.257], [-7.553, -4.361, 0.257], [-1.259, 2.18, 0.257], [-2.518, 4.361, 0.257], [-6.294, -2.18, 0.257], [-7.553, 0.0, 0.257], [-3.777, -2.18, 0.257], [-5.036, 0.0, 0.257], [-6.294, 2.18, 0.257], [-2.518, 0.0, 1.799], [-3.777, 2.18, 1.799], [-7.553, -4.361, 1.799], [-1.259, 2.18, 1.799], [-2.518, 4.361, 1.799], [-6.294, -2.18, 1.799], [-7.553, 0.0, 1.799], [-3.777, -2.18, 1.799], [-5.036, 0.0, 1.799], [-6.294, 2.18, 1.799], [-1.259, 0.727, 2.313], [-2.518, 2.907, 2.313], [-6.294, -3.634, 2.313], [-7.553, -1.454, 2.313], [-1.259, 5.088, 2.313], [-5.036, -1.454, 2.313], [-6.294, 0.727, 2.313], [-2.518, -1.454, 2.313], [-3.777, 0.727, 2.313], [-5.036, 2.907, 2.313], [-1.257, 0.727, 3.855], [-2.517, 2.909, 3.854], [-6.292, -3.632, 3.852], [-7.549, -1.451, 3.853], [-1.257, 5.091, 3.852], [-5.036, -1.451, 3.852], [-6.295, 0.729, 3.851], [-2.518, -1.452, 3.852], [-3.779, 0.728, 3.853], [-5.036, 2.911, 3.852], [-2.517, 5.813, 4.366], [-5.038, 1.457, 4.363], [-7.55, -2.905, 4.365], [-5.035, -2.904, 4.365], [-6.292, -0.723, 4.365], [-2.519, 1.454, 4.365], [-3.777, -0.726, 4.364], [-3.776, 3.636, 4.365], [-1.256, 3.636, 4.361], [-7.552, 1.456, 4.365], [-1.26, -0.728, 5.905], [-5.033, 1.455, 5.902], [-6.292, -0.723, 5.904], [-7.551, -2.907, 5.906], [-5.034, -2.906, 5.905], [-2.516, 1.454, 5.906], [-3.774, 3.633, 5.906], [-7.555, 1.456, 5.905], [-3.776, -0.725, 5.903], [-1.258, 3.636, 5.902], [-0.002, -0.0, 6.42], [-2.516, 4.36, 6.418], [-3.775, 2.179, 6.419], [-1.257, 2.183, 6.417], [-2.517, 0.0, 6.417], [-5.033, 0.003, 6.416], [-6.292, 2.181, 6.414], [-3.774, -2.178, 6.415], [-7.552, 0.002, 6.416], [-6.292, -2.177, 6.417], [-0.002, -0.001, 7.96], [-2.518, -0.001, 7.957], [-2.52, 4.359, 7.958], [-3.777, 2.181, 7.959], [-1.261, 2.181, 7.958], [-5.036, -0.001, 7.957], [-3.775, -2.181, 7.956], [-6.294, 2.181, 7.955], [-6.295, -2.178, 7.958], [-7.555, 0.0, 7.957], [-5.035, 2.908, 8.473], [-2.518, -1.454, 8.472], [-1.261, 0.728, 8.473], [-2.519, 2.908, 8.476], [-1.262, 5.085, 8.472], [-3.776, 0.726, 8.47], [-7.555, -1.453, 8.472], [-6.294, -3.633, 8.471], [-6.296, 0.726, 8.473], [-5.034, -1.454, 8.471], [-5.037, 2.911, 10.012], [-1.265, 0.728, 10.012], [-2.522, -1.449, 10.016], [-2.52, 2.908, 10.017], [-3.782, 0.728, 10.01], [-1.261, 5.089, 10.014], [-7.557, -1.451, 10.014], [-6.297, -3.634, 10.011], [-5.037, -1.452, 10.013], [-6.298, 0.725, 10.015], [-2.523, 1.454, 10.517], [-5.038, -2.906, 10.514], [-5.041, 1.456, 10.512], [-1.262, 3.637, 10.522], [-3.778, 3.638, 10.52], [-3.782, -0.724, 10.52], [-7.557, -2.907, 10.508], [-1.261, -0.726, 10.52], [-7.556, 1.453, 10.52], [-6.296, -0.729, 10.521], [-2.517, 1.45, 11.873], [-5.039, -2.903, 11.871], [-7.555, -2.908, 11.864], [-5.043, 1.46, 11.869], [-3.789, -0.729, 11.884], [-7.547, 1.455, 11.882], [-1.26, -0.736, 11.883], [-1.258, 3.639, 11.886], [-3.777, 3.642, 11.883], [-6.3, -0.72, 11.886], [-6.888, 2.649, 14.3], [-3.95, 1.918, 14.3], [-1.02, 1.188, 14.302], [-6.471, -1.448, 15.077], [-1.854, 3.64, 15.084], [-4.79, 4.367, 15.086], [-5.346, 2.571, 15.452], [-7.025, -3.244, 15.45], [-2.41, 1.843, 15.454], [-7.646, 0.022, 15.541], [-3.031, 5.108, 15.551], [-4.71, -0.707, 15.547], [-5.882, 0.786, 15.786], [-1.266, 5.876, 15.796], [-2.946, 0.06, 15.797], [-0.903, 1.635, 16.734], [-3.843, 2.362, 16.735], [-6.78, 3.09, 16.733], [-7.75, -0.405, 17.417], [-4.813, -1.131, 17.42], [-3.136, 4.682, 17.422], [-5.693, 1.193, 18.365], [-8.631, 1.92, 18.364], [-2.756, 0.466, 18.367], [-6.239, -0.581, 18.673], [-1.623, 4.506, 18.672], [-3.302, -1.308, 18.674], [-0.995, 1.233, 18.642], [-3.932, 1.96, 18.643], [-6.869, 2.687, 18.642], [-6.787, -2.368, 18.94], [-2.171, 2.718, 18.94], [-5.109, 3.446, 18.942], [-7.68, -0.096, 19.944], [-3.064, 4.992, 19.945], [-4.744, -0.824, 19.946], [-1.097, 0.829, 20.558], [-4.032, 1.554, 20.559], [-6.966, 2.279, 20.558], [-6.604, -1.993, 21.558], [-1.988, 3.094, 21.559], [-4.926, 3.822, 21.56], [-7.152, -3.78, 21.826], [-2.538, 1.308, 21.831], [-5.472, 2.034, 21.832], [-3.165, 4.578, 21.865], [-4.843, -1.236, 21.866], [-7.78, -0.509, 21.864], [-1.403, 5.348, 22.137], [-3.081, -0.467, 22.138], [-6.019, 0.261, 22.141]]}, "structure_relaxed_in_r2scan": {"lattice_angstrom": [[-1.259, 6.541, 0.0], [-7.553, -4.361, 0.0], [2.46, 2.319, 40.671]], "species": ["O", "O", "O", "O", "O", "O", "O", "O", "O", "Rh", "Rh", "Rh", "Rh", "Rh", "Rh", "O", "O", "O", "O", "O", "O", "F", "F", "F", "F", "F", "F", "F", "F", "F", "F", "C", "C", "C", "C", "C", "C", "C", "C", "C", "C", "C", "C", "C", "C", "C", "C", "C", "C", "C", "C", "C", "C", "C", "C", "C", "C", "C", "C", "C", "C", "C", "C", "C", "C", "C", "C", "C", "C", "C", "C", "C", "C", "C", "C", "C", "C", "C", "C", "C", "C", "C", "C", "C", "C", "C", "C", "C", "C", "C", "C", "C", "C", "C", "C", "C", "C", "C", "C", "C", "C", "C", "C", "C", "C", "C", "C", "C", "C", "C", "C", "C", "C", "C", "C", "C", "C", "C", "C", "C", "C", "C", "C", "C", "C", "C", "C", "C", "C", "C", "C", "C", "C", "C", "C", "C", "C", "C", "C", "C", "C", "C", "C", "C", "C", "C", "C", "C", "C", "C", "C", "C", "C", "C", "C", "C", "C", "C", "C", "C", "C", "C", "C", "C", "C", "C", "C", "C", "C", "C", "C", "C", "C", "C", "C", "C", "C", "C", "C", "C", "C", "C", "C", "C", "C", "C", "C", "C", "C", "C", "C", "C", "C", "C", "C", "C", "C", "C", "C", "C", "C", "C", "C", "C", "C", "C", "C", "C", "C", "C", "C", "C", "C", "C", "C", "C", "C", "C", "C", "C", "C", "C", "C", "C", "C", "C", "C", "C", "C", "C", "C", "C", "C", "C", "C", "C", "C", "C", "C", "C", "C", "C", "C", "C", "C", "C", "C", "C", "C", "C", "C", "F", "F", "F", "F", "F", "F", "F", "F", "F", "F", "O", "O", "O", "O", "O", "O", "Rh", "Rh", "Rh", "Rh", "Rh", "Rh", "O", "O", "O", "O", "O", "O", "O", "O", "O", "O", "O", "O", "Rh", "Rh", "Rh", "Rh", "Rh", "Rh", "O", "O", "O", "O", "O", "O", "O", "O", "O", "O", "O", "O", "Rh", "Rh", "Rh", "Rh", "Rh", "Rh", "O", "O", "O"], "cartesian_positions_angstrom": [[-3.473, -1.145, -17.537], [-1.796, 4.672, -17.538], [-6.412, -0.41, -17.533], [-2.769, 1.18, -16.835], [-5.707, 1.91, -16.835], [0.166, 0.457, -16.835], [-3.672, 3.469, -15.906], [-5.351, -2.344, -15.897], [-0.732, 2.744, -15.896], [-1.913, 4.228, -15.688], [-3.592, -1.587, -15.686], [-6.529, -0.856, -15.676], [-1.269, 0.957, -15.564], [-4.204, 1.682, -15.567], [-7.145, 2.41, -15.566], [-1.832, -0.854, -15.21], [-7.711, 0.602, -15.202], [-4.77, -0.127, -15.203], [0.27, 0.856, -14.382], [-5.604, 2.3, -14.391], [-2.673, 1.56, -14.378], [-6.294, -2.174, -11.896], [-5.032, 4.366, -11.89], [-7.548, 0.004, -11.89], [-5.035, 0.003, -11.894], [-1.257, 2.184, -11.883], [-2.518, 4.359, -11.888], [-3.78, 2.188, -11.887], [-8.814, 2.184, -11.883], [-2.518, -0.006, -11.89], [-6.298, 2.182, -11.879], [-6.297, -2.177, -10.532], [-5.036, 4.363, -10.526], [-5.037, 0.003, -10.532], [-7.553, 0.002, -10.527], [-1.259, 2.184, -10.524], [-7.555, -4.358, -10.526], [-3.78, 2.185, -10.53], [-6.296, 2.182, -10.524], [-2.518, 4.365, -10.526], [-2.519, 0.001, -10.53], [-5.038, -1.451, -10.027], [-7.552, -1.45, -10.026], [-1.258, 5.09, -10.027], [-5.037, 2.91, -10.023], [-3.777, 5.09, -10.025], [-6.296, 0.728, -10.024], [-2.522, 2.912, -10.024], [-3.778, 0.73, -10.03], [-7.554, 2.91, -10.026], [-1.262, 0.727, -10.026], [-5.038, -1.453, -8.478], [-5.039, 2.909, -8.48], [-1.257, 5.086, -8.481], [-3.777, 5.09, -8.478], [-7.553, -1.453, -8.476], [-6.296, 0.726, -8.479], [-3.779, 0.73, -8.483], [-6.296, -3.633, -8.48], [-2.52, 2.909, -8.479], [-1.26, 0.727, -8.482], [-2.515, 5.815, -7.967], [-5.038, 1.456, -7.966], [-3.779, -0.724, -7.966], [-6.297, 3.635, -7.965], [-3.78, 3.635, -7.965], [-2.518, 1.454, -7.966], [-7.554, 1.455, -7.969], [-6.295, -0.727, -7.964], [-1.26, 3.633, -7.968], [-7.554, -2.908, -7.966], [-5.038, 1.453, -6.425], [-2.519, 5.815, -6.426], [-5.04, -2.909, -6.424], [-3.779, -0.726, -6.423], [-2.519, 1.453, -6.424], [-7.554, 1.453, -6.428], [-3.782, 3.635, -6.424], [-6.297, -0.729, -6.424], [-7.555, -2.909, -6.426], [-1.26, 3.633, -6.426], [-7.553, -4.362, -5.912], [-3.778, 2.18, -5.91], [-6.296, 2.179, -5.909], [-3.782, -2.18, -5.909], [-5.039, -0.001, -5.911], [-6.298, -2.182, -5.91], [-2.519, -0.001, -5.909], [-2.52, 4.36, -5.913], [-7.555, -0.001, -5.911], [-1.26, 2.18, -5.912], [0.002, -0.001, -4.37], [-1.259, 2.181, -4.37], [-6.294, 2.18, -4.368], [-2.519, 4.361, -4.37], [-3.778, 2.181, -4.368], [-6.294, -2.181, -4.369], [-5.038, 0.0, -4.37], [-2.52, -0.0, -4.366], [-7.554, 0.002, -4.369], [-3.78, -2.18, -4.368], [-5.037, -1.452, -3.853], [-6.295, 0.726, -3.853], [-2.52, -1.455, -3.854], [-3.779, 0.727, -3.854], [-5.037, 2.908, -3.853], [-1.258, 0.726, -3.855], [-2.518, 2.907, -3.854], [-6.294, -3.634, -3.854], [-7.553, -1.453, -3.854], [-1.26, 5.087, -3.853], [-5.036, -1.454, -2.313], [-6.294, 0.727, -2.313], [-2.518, -1.454, -2.313], [-3.777, 0.727, -2.313], [-5.036, 2.907, -2.313], [-1.259, 0.727, -2.313], [-2.518, 2.907, -2.313], [-6.294, -3.634, -2.313], [-7.553, -1.454, -2.313], [-1.259, 5.088, -2.313], [-3.777, -0.727, -1.799], [-5.036, 1.454, -1.799], [-1.259, -0.727, -1.799], [-2.518, 1.454, -1.799], [-3.777, 3.634, -1.799], [-7.553, -2.907, -1.799], [-1.259, 3.634, -1.799], [-5.036, -2.907, -1.799], [-6.294, -0.727, -1.799], [-7.553, 1.454, -1.799], [-3.777, -0.727, -0.257], [-5.036, 1.454, -0.257], [-1.259, -0.727, -0.257], [-2.518, 1.454, -0.257], [-3.777, 3.634, -0.257], [-7.553, -2.907, -0.257], [-1.259, 3.634, -0.257], [-5.036, -2.907, -0.257], [-6.294, -0.727, -0.257], [-7.553, 1.454, -0.257], [-2.518, 0.0, 0.257], [-3.777, 2.18, 0.257], [-7.553, -4.361, 0.257], [-1.259, 2.18, 0.257], [-2.518, 4.361, 0.257], [-6.294, -2.18, 0.257], [-7.553, 0.0, 0.257], [-3.777, -2.18, 0.257], [-5.036, 0.0, 0.257], [-6.294, 2.18, 0.257], [-2.518, 0.0, 1.799], [-3.777, 2.18, 1.799], [-7.553, -4.361, 1.799], [-1.259, 2.18, 1.799], [-2.518, 4.361, 1.799], [-6.294, -2.18, 1.799], [-7.553, 0.0, 1.799], [-3.777, -2.18, 1.799], [-5.036, 0.0, 1.799], [-6.294, 2.18, 1.799], [-1.259, 0.727, 2.313], [-2.518, 2.907, 2.313], [-6.294, -3.634, 2.313], [-7.553, -1.454, 2.313], [-1.259, 5.088, 2.313], [-5.036, -1.454, 2.313], [-6.294, 0.727, 2.313], [-2.518, -1.454, 2.313], [-3.777, 0.727, 2.313], [-5.036, 2.907, 2.313], [-1.258, 0.727, 3.853], [-2.518, 2.908, 3.854], [-6.294, -3.633, 3.852], [-7.553, -1.453, 3.853], [-1.258, 5.089, 3.853], [-5.037, -1.452, 3.853], [-6.294, 0.728, 3.852], [-2.518, -1.452, 3.854], [-3.779, 0.727, 3.853], [-5.037, 2.909, 3.852], [-2.517, 5.815, 4.368], [-5.038, 1.455, 4.366], [-7.552, -2.907, 4.366], [-5.036, -2.906, 4.367], [-6.295, -0.725, 4.366], [-2.519, 1.453, 4.366], [-3.778, -0.726, 4.367], [-3.778, 3.635, 4.368], [-1.258, 3.635, 4.366], [-7.552, 1.455, 4.365], [-1.26, -0.727, 5.908], [-5.035, 1.453, 5.906], [-6.293, -0.726, 5.906], [-7.553, -2.906, 5.907], [-5.035, -2.906, 5.907], [-2.518, 1.452, 5.907], [-3.777, 3.633, 5.908], [-7.552, 1.454, 5.906], [-3.776, -0.728, 5.907], [-1.259, 3.635, 5.908], [-0.0, -0.0, 6.42], [-2.519, 4.36, 6.421], [-3.776, 2.179, 6.421], [-1.26, 2.18, 6.42], [-2.519, -0.001, 6.422], [-5.034, -0.0, 6.42], [-6.292, 2.18, 6.42], [-3.776, -2.18, 6.422], [-7.552, 0.0, 6.421], [-6.293, -2.179, 6.42], [0.0, 0.0, 7.961], [-2.518, -0.001, 7.962], [-2.519, 4.36, 7.961], [-3.777, 2.179, 7.961], [-1.261, 2.18, 7.962], [-5.034, -0.002, 7.96], [-3.776, -2.181, 7.962], [-6.293, 2.18, 7.961], [-6.294, -2.181, 7.961], [-7.554, -0.001, 7.962], [-5.034, 2.907, 8.476], [-2.518, -1.455, 8.475], [-1.259, 0.726, 8.476], [-2.52, 2.907, 8.476], [-1.262, 5.086, 8.474], [-3.777, 0.726, 8.476], [-7.554, -1.455, 8.474], [-6.293, -3.635, 8.476], [-6.294, 0.724, 8.474], [-5.035, -1.455, 8.475], [-5.036, 2.909, 10.02], [-1.261, 0.728, 10.021], [-2.518, -1.453, 10.021], [-2.52, 2.907, 10.021], [-3.777, 0.727, 10.02], [-1.263, 5.087, 10.019], [-7.553, -1.454, 10.021], [-6.293, -3.633, 10.018], [-5.034, -1.452, 10.02], [-6.296, 0.726, 10.02], [-2.519, 1.455, 10.524], [-5.035, -2.905, 10.521], [-5.036, 1.454, 10.52], [-1.26, 3.633, 10.521], [-3.776, 3.635, 10.525], [-3.776, -0.726, 10.523], [-7.552, -2.908, 10.52], [-1.26, -0.725, 10.524], [-7.557, 1.453, 10.518], [-6.294, -0.728, 10.521], [-2.518, 1.452, 11.88], [-5.033, -2.899, 11.878], [-7.549, -2.908, 11.878], [-5.032, 1.453, 11.878], [-3.78, -0.725, 11.888], [-7.563, 1.454, 11.879], [-1.256, -0.725, 11.887], [-1.259, 3.632, 11.884], [-3.774, 3.634, 11.886], [-6.293, -0.732, 11.886], [-6.886, 2.67, 14.315], [-3.942, 1.952, 14.316], [-1.015, 1.218, 14.316], [-6.466, -1.448, 15.133], [-1.85, 3.64, 15.136], [-4.787, 4.368, 15.137], [-5.35, 2.557, 15.495], [-7.03, -3.257, 15.494], [-2.413, 1.83, 15.498], [-7.645, 0.013, 15.606], [-3.029, 5.1, 15.611], [-4.708, -0.716, 15.61], [-5.886, 0.769, 15.823], [-1.272, 5.858, 15.827], [-2.952, 0.043, 15.831], [-0.91, 1.605, 16.763], [-3.85, 2.333, 16.764], [-6.788, 3.059, 16.76], [-7.761, -0.433, 17.459], [-4.824, -1.158, 17.462], [-3.146, 4.654, 17.461], [-5.695, 1.186, 18.426], [-8.633, 1.911, 18.426], [-2.758, 0.458, 18.427], [-6.245, -0.586, 18.726], [-1.629, 4.5, 18.725], [-3.306, -1.314, 18.727], [-0.997, 1.229, 18.678], [-3.935, 1.956, 18.681], [-6.873, 2.683, 18.677], [-6.795, -2.374, 18.95], [-2.179, 2.712, 18.948], [-5.117, 3.439, 18.95], [-7.688, -0.102, 19.988], [-3.07, 4.986, 19.989], [-4.75, -0.829, 19.987], [-1.089, 0.843, 20.606], [-4.028, 1.566, 20.61], [-6.964, 2.296, 20.604], [-6.597, -1.972, 21.643], [-1.982, 3.116, 21.644], [-4.918, 3.843, 21.646], [-7.147, -3.76, 21.868], [-2.531, 1.328, 21.87], [-5.471, 2.056, 21.868], [-3.162, 4.599, 21.917], [-4.842, -1.214, 21.916], [-7.779, -0.489, 21.917], [-1.402, 5.37, 22.167], [-3.08, -0.446, 22.165], [-6.02, 0.284, 22.166]]}}], "run_times": ["structure search with the learned potential PET-MAD, 3 runs (301 to 312 atoms): 2,064 to 3,113 s each on 16 vCPUs (AMD EPYC).", "r²SCAN relaxation in our DFT code, 2 runs (312 atoms): 338 to 818 s each on 16 vCPUs (Intel Xeon).", "r²SCAN single point in our DFT code, 2 runs (312 atoms): 1,836 to 2,350 s each on 16 vCPUs (Intel Xeon)."]}